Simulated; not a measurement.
{"formula": "BaScSn", "space_group": "P4/nmm", "property": "Mössbauer parameters", "of": {"nucleus": "119Sn"}, "method": {"name": "r²SCAN", "program": "dft", "known_error": "In our tests its isomer shifts missed 27 measured ones by 0.12 mm/s on average, and its splittings were typically a quarter off, and too large for tin(II)."}, "notes": ["The parameters are for atoms at rest. Velocities are for the γ ray of 23.87 keV. The splitting has the sign of eQVzz, for the excited level's tabulated quadrupole moment Q of −132 mb (Stone, IAEA, INDC(NDS)-0833, 2021).", "The hyperfine field rests on the calculated magnetic order, leaves out its orbital and dipolar parts, and isn't given as a value. At Sb in Pd₂MnSb it was 15% too large (Phys. Rev. C 13, OSTI 7362589).", "The isomer shift is against CaSnO₃ or SnO₂, from the density at the nucleus by a straight line that is fitted to the measured shifts of 27 sites. How well it ranks similar crystals hasn't been tested.", "Spin–orbit coupling is left out, which can move the gradients at and beside Sn. In our tests it moved some heavy elements' by next to nothing, and Bi's in Bi₂Se₃ by over half.", "The gradients are those of the magnetic state, whose order, uneven filling of the orbitals or slight distortion can give a site a gradient or an asymmetry that the structure's symmetry forbids.", "The remaining notes are on the crystal's structure and ground state.", "r²SCAN can give a metal moments that are too large, or that the real one lacks, and can choose the wrong order."], "values": {"sites": {"Sn": {"isomer_shift_mm_per_s": 1.78, "quadrupole_splitting_mm_per_s": -0.38, "Vzz_1e21_V_per_m2": 4.55, "asymmetry": 0, "Vzz_axis": "along c", "contact_hyperfine_field_T": null}}}, "structure": {"origin_choice": 2, "cell": {"a": 4.856, "c": 8.777}, "sites": [["Ba", "2c", 0.25, 0.25, 0.3446], ["Sc", "2a", 0.75, 0.25, 0], ["Sn", "2c", 0.25, 0.25, 0.7903]], "relaxed_in": "r²SCAN", "starting_structure": "a calculated one from the Alexandria database"}, "ground_state": {"method": "r²SCAN", "program": "dft", "energy_above_hull_meV_per_atom": 17, "magnetic_order": "antiferromagnetic"}, "notes_on_the_results": {"notes": ["At Sn the calculation gives a contact hyperfine field of size 8.1 T.", "By Löwdin's projections, Sn's valence shell holds 1.41 s and 3.50 p electrons, of which the p orbital along the axis of Vzz holds 1.17 electrons, and the two across it 1.16 each on average. These counts move charge from anions to cations, so they compare only between sites with like neighbours, and to about 0.03 electron. In our tests an imbalance of under 0.2 electron followed the gradient poorly. In a few test crystals an s electron was worth about +3.6 mm/s of shift, and a p electron −0.4."]}, "run_times": {"this_property": ["r²SCAN single point with electric field gradients, 2 runs (12 atoms, spin-polarised): 23 s (196 k-points) and 45 s (484 k-points) on 16 vCPUs (AMD EPYC).", "r²SCAN single point (12 atoms, 196 k-points, spin-polarised): 28 s on 16 vCPUs (AMD EPYC).", "Together these used 26 vCPU-minutes."]}}